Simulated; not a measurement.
{"formula": "Na3AlV2O8", "space_group": "P-3m1", "property": "refractive index and optical absorption", "method": {"name": "r²SCAN by independent particles, moved to HSE06's gap, without excitons, local fields, phonons or spin–orbit coupling", "program": "dft", "known_error": "In our tests on 54 crystals with direct gaps over 1.2 eV, it missed the refractive index measured below the gap by 3% on average, while Abbe numbers were about a quarter too high, and absorption near the edge was often only half the measured."}, "notes": ["The onsets share the error of HSE06's gap. In our tests on 35 oxides of early transition metals to which it gave over 4 eV, HSE06's gap was always wider than the measured one, mostly an edge of absorption, by 1.0 eV on average.", "The remaining notes are on the crystal's structure and ground state.", "In a chromate or an alkali metal's vanadate, the gap in r²SCAN can be too wide, as four were by 15 to 23% in our tests."], "structure": {"cell": {"a": 5.395, "c": 6.676}, "sites": [["Na", "1a", 0, 0, 0], ["Na", "2d", "1/3", "2/3", 0.342], ["Al", "1b", 0, 0, 0.5], ["V", "2d", "1/3", "2/3", 0.7688], ["O", "2d", "1/3", "2/3", 0.0153], ["O", "6i", 0.1627, 0.8373, 0.6698]], "relaxed_in": "r²SCAN", "starting_structure": "a calculated one from the Alexandria database"}, "values": {"refractive_index_at_long_wavelengths": 1.89, "electronic_permittivity": 3.58, "refractive_index_at_589_nm": 1.94, "refractive_index_at_589_nm_by_polarisation": {"across c": 1.9, "along c": 2.01}, "birefringence_at_long_wavelengths": 0.102, "birefringence_at_589_nm": 0.107, "abbe_number": 26, "onset_of_direct_absorption_at_1_per_μm_eV": 4.91, "onset_above_band_gap_eV": 0.07, "onset_of_direct_absorption_at_10_per_μm_eV": 5.05, "direct_absorption_at_589_nm_per_μm": 0, "efficiency_of_an_ideal_solar_cell_0.5_μm_thick_by_direct_absorption_percent": 0.0}, "ground_state": {"method": "r²SCAN", "program": "dft", "energy_above_hull_meV_per_atom": 15, "magnetic_order": "none"}, "notes_on_the_results": {"notes": ["Every transition is moved up by 1.18 eV, which makes the least direct gap 4.84 eV, as in HSE06. That is also its band gap.", "The transition across r²SCAN's least direct gap, at Γ, is forbidden or nearly so: its Kane energy 2|p|²/m is under 0.01 eV. The first transition at that point whose mean Kane energy is 1 eV or more lies 0.33 eV higher.", "The polarisations' onsets lie close together: their spread, from where one reaches 1 per μm to where all do, is 0.08 eV.", "Up to 12 eV, the mean ε₂, smoothed by 0.1 eV, has peaks of 4.6 at 5.5 eV, 5.2 at 7.5 eV, 3.9 at 8.8 eV and 4.0 at 9.6 eV."]}, "run_times": {"this_property": ["HSE06 single point with band energies (14 atoms, 36 k-points, bands at 3 k-points): 20 s on 16 vCPUs (Intel Xeon).", "r²SCAN single point with independent-particle optics (14 atoms, 135 k-points, 101 bands, k·p interpolation between the k-points): 63 s on 4 vCPUs (Intel Xeon).", "r²SCAN single point with independent-particle optics (14 atoms, 135 k-points, 1 k-point for the optics, 34 empty bands): 21 s on 4 vCPUs (Intel Xeon).", "Together these used 11 vCPU-minutes."]}}